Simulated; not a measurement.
{"formula": "Y2Ru4IrB4", "space_group": "Fmmm", "property": "electric field gradients and quadrupole couplings", "method": {"name": "r²SCAN", "program": "dft", "known_error": "These runs use's own PAW data, which differ from the ground state's."}, "notes": ["The gradients are for atoms at rest. Vzz is the tensor's principal value of largest size. A coupling is the size of eQVzz/h, for the isotope's tabulated quadrupole moment Q (Stone, IAEA, INDC(NDS)-0833, 2021). A site's number counts its element's sites in the structure's order.", "Spin–orbit coupling is left out, which can move the gradients at and beside Ir. In our tests it moved some heavy elements' by next to nothing, and Bi's in Bi₂Se₃ by over half."], "caution": "Some of these results are doubtful; see the notes after them.", "structure": {"cell": {"a": 5.492, "b": 9.496, "c": 11.534}, "sites": [["Y", "8i", 0, 0, 0.3599], ["Ru", "8e", 0.25, 0.25, 0], ["Ru", "8f", 0.25, 0.25, 0.25], ["Ir", "4a", 0, 0, 0], ["B", "16m", 0, 0.1651, 0.1316]], "relaxed_in": "r²SCAN", "starting_structure": "a calculated one from the Open Quantum Materials Database"}, "values": {"sites": {"Y": {"Vzz_1e21_V_per_m2": -9.31, "asymmetry": 0.47}, "Ru1": {"Vzz_1e21_V_per_m2": 7.75, "asymmetry": 0.14, "isotope": "101Ru", "quadrupole_coupling_size_MHz": 86.2, "highest_NQR_line_MHz": 25.8}, "Ru2": {"Vzz_1e21_V_per_m2": 13.6, "asymmetry": 0.54, "isotope": "101Ru", "quadrupole_coupling_size_MHz": 151, "highest_NQR_line_MHz": 43.1}, "Ir": {"Vzz_1e21_V_per_m2": -22.9, "asymmetry": 0.76, "Vzz_axis": "along b", "isotope": "191Ir", "quadrupole_coupling_size_MHz": 452, "highest_NQR_line_MHz": 247}, "B": {"Vzz_1e21_V_per_m2": 1.0, "asymmetry": 0.37, "isotope": "11B", "quadrupole_coupling_size_MHz": 0.986, "highest_NQR_line_MHz": 0.504}}}, "ground_state": {"method": "r²SCAN", "program": "dft", "energy_above_hull_meV_per_atom": 13, "magnetic_order": "none"}, "notes_on_the_results": {"notes": ["By Löwdin's projections in the DFT code, Ir's d orbitals hold 7.86 electrons, and dxy + dx²−y² − (dxz + dyz)/2 − dz² is +0.31, with z along the axis of Vzz. These counts move charge from anions to cations, so they compare only between sites with like neighbours, and to about 0.03 electron. A positive imbalance makes Vzz more positive, but uneven p orbitals, which aren't counted, often outweigh it.", "The gradient at Ir is less sure than the known error says.", "At Y, Ru1, Ru2 and B, a coarser mesh of k-points may change the gradient by up to a quarter, or by 0.04 × 10²¹ V/m² where it is small."]}, "run_times": {"this_property": ["r²SCAN single point with electric field gradients (11 atoms, 1,372 k-points): 82 s on 4 vCPUs (Intel Xeon).", "r²SCAN single point with electric field gradients on a coarser k-mesh as a check (11 atoms, 9×9×9 k-mesh): 52 s on 4 vCPUs (Intel Xeon).", "r²SCAN single point (11 atoms, 9×9×9 k-mesh): 10 s on 16 vCPUs (AMD EPYC).", "Together these used 12 vCPU-minutes."]}}